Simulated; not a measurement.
{"formula": "SrSnTeO6", "space_group": "P312", "property": "point defect", "of": {"defect": "Sn vacancy"}, "method": {"name": "HSE06 supercell at one k-point, with the atoms held where r²SCAN left them after a search in PBEsol, and corrected for its size", "program": "VASP 6.6.1, with our DFT code for the band gap and the permittivities, and pydefect 0.10.1 for the correction", "known_error": "This sort of defect wasn't checked systematically, but donors' levels deeper than 0.1 eV were 0.3 eV from measured ones on average, and anion vacancies' 0.5 eV; it binds localised holes less deeply than our study in r²SCAN, by up to 2 eV in the widest gaps."}, "notes": ["Charges from +4 to −4 were calculated, in a supercell of 72 atoms whose images lie 10.6 Å apart. There, at one mean-value k-point, away from Γ, VASP relaxed 65 defect structures with PBEsol, and then, with r²SCAN, the best at each charge that the defect held. A relaxation stops, often at its first step in the second functional, once it is predicted to gain under 4 meV more in the first or 8 meV in the second, and that gain is counted. One that runs out of steps may have up to 50 meV left. The size correction (after Kumagai and Oba) uses a static permittivity of 7.1 to 9.5 by axis.", "The remaining notes are on the crystal's structure and ground state.", "The gap in r²SCAN is typically 20 to 30% too narrow, by our tests."], "caution": "Some of these results are doubtful; see the notes after them.", "structure": {"cell": {"a": 5.319, "c": 5.368}, "sites": [["Sr", "1a", 0, 0, 0], ["Sn", "1d", "1/3", "2/3", 0.5], ["Te", "1f", "2/3", "1/3", 0.5], ["O", "6l", 0.3847, 0.0186, 0.705]], "relaxed_in": "r²SCAN", "starting_structure": "a calculated one, made by putting other elements into a structure from the Materials Project or the Crystallography Open Database and relaxing it with the learned potential PET-OMat"}, "values": {"stable_charges": null, "transition_levels": null}, "ground_state": {"method": "r²SCAN", "program": "our DFT code", "energy_above_hull_meV_per_atom": 0, "magnetic_order": "none"}, "notes_on_the_results": {"notes": ["VASP then ran HSE06 on nine of the defect's structures and on the perfect cell, with the atoms held. Those are the states that were stable in r²SCAN or might become so, and the hybrid hasn't tested any other charge. The valence-band top is the perfect cell's highest level, moved by r²SCAN's step from its k-point to the true top, and the gap of 4.6 eV is HSE06's by our DFT code. These values leave out spin–orbit coupling, which hardly changes the ground state's gap.", "Its levels in HSE06 aren't settled, since not every run finished soundly.", "Counting from the valence-band top, the study from r²SCAN's energies, in the same gap, has (+3/+1) at 0.55 eV; (+1/0) at 1.72 eV; (0/−1) at 2.62 eV; (−1/−2) at 3.05 eV; (−2/−3) unsettled at 3.19 eV; (−3/−4) at 4.53 eV. That study's energy at a charge of −3 isn't plain r²SCAN's, whose self-interaction tends to spread a carrier. The trapped hole's energy is taken from its orbital, as calculated in the same structure without that carrier. Not all of that study's levels are settled.", "These further numbers aren't settled. By HSE06's own states, at +3, +2, +1, 0, −1, −2, −3 and −4, (+3/+1) lies 0.72 eV above the valence-band top, (+1/0) lies 1.51 eV above the valence-band top, (0/−2) lies 1.71 eV below the conduction-band bottom, (−2/−3) lies 0.83 eV below the conduction-band bottom and (−3/−4) lies 0.60 eV below the conduction-band bottom."]}, "run_times": {"this_property": ["Our DFT code, r²SCAN single point (9 atoms, 81 k-points): 8 s on 4 vCPUs (AMD EPYC).", "Our DFT code, HSE06 single point with band energies (9 atoms, 4×4×4 k-mesh, bands at 1 k-point): 14 s on 16 vCPUs (Intel Xeon).", "Our DFT code, r²SCAN single point with band energies (9 atoms, 6×6×6 k-mesh, bands at 4 k-points): 16 s on 4 vCPUs (Intel Xeon Platinum 8259CL).", "Our DFT code, r²SCAN DFPT Γ-point phonons, permittivity and Born charges with their ground state (9 atoms, 81 k-points, further k-points of its own for the field's response): 53 s on 4 vCPUs (Intel Xeon 6975P-C).", "pydefect, finite-size charge corrections, 76 runs: 2 to 4 s each on 4 vCPUs, summing to 3.1 min.", "Its runs, timed or not, include those on the perfect crystal, and the semilocal search for the defect's structures."]}}